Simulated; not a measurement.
{"formula": "SrLa2MgCo", "space_group": "P4/mmm", "property": "orbital make-up of the electronic states", "method": {"name": "r²SCAN, with Löwdin's projections of the states", "program": "our DFT code", "known_error": "In our tests on 61 crystals, our DFT code and VASP agreed within 0.05 eV on a centre and 1 point on a share nine times in ten, but another choice of orbitals often changes a share by 10 to 60% of itself, and typically moves a centre by 0.1 eV, or by 0.3 for an early metal's d and 0.7 for a metal's p."}, "notes": ["Our DFT code projects the states on free atoms' orbitals, made orthogonal by Löwdin's method, and our own script averages over energy, so counts and shares are approximate.", "A shell's centre is the mean energy of the middle 80% of its filled states, over all its element's atoms, and its marks are the means around their 10% and 90% points. Its count includes its share of the bonds, so a formally empty shell has one too.", "Energies are from the Fermi level, and states are counted down to −12 eV, or −17 for La 5d. A shell may have gaps between its marks, so its centre is a mean and needn't be a level. Weight in a distant band can pull a mark far out, and the centre too.", "Densities of states are of both spins, and are converged to about 5%, except beside narrow peaks and in dips. Those at the Fermi level are averaged over about 0.1 eV, so beside a steep edge they take in its tail.", "The rest of the states lies in shells that aren't named, such as most elements' outer s, or in no orbital, as between the atoms. Most metals' empty p shells aren't projected on, so their neighbours' counts and shares take in part of that weight.", "The empty d shell of Sr is projected on for the shares, and not for the counts.", "The d shells of Sr and La are wide enough to take in part of the neighbours' states, so their weight in the filled states and at the Fermi level can be too high.", "The f shell of La is empty in the free atom, so its count is mixed in from other states, and its weight in the filled states and at the Fermi level depends much on the projection.", "The remaining notes are on the crystal's structure and ground state.", "r²SCAN puts the magnetic metals Cr, Fe and Co too low in energy beside many of their compounds, so one that has been made can seem unstable, most of all where that element is among its competing phases."], "structure": {"cell": {"a": 5.364, "c": 5.463}, "sites": [["Sr", "1a", 0, 0, 0], ["La", "2e", 0, 0.5, 0.5], ["Mg", "1c", 0.5, 0.5, 0], ["Co", "1d", 0.5, 0.5, 0.5]], "relaxed_in": "r²SCAN", "starting_structure": "a calculated one from the Alexandria database"}, "values": {"filled_shells": {"La 5d": {"electrons_per_atom": 2.6, "centre_eV": -1.51, "lower_mark_eV": -2.8, "upper_mark_eV": -0.3}, "La 4f": {"electrons_per_atom": 0.2, "centre_eV": -1.23, "lower_mark_eV": -2.1, "upper_mark_eV": -0.3}, "Co 3d": {"electrons_per_atom": 8.0, "centre_eV": -1.73, "lower_mark_eV": -2.3, "upper_mark_eV": -1.0}}, "states_at_the_fermi_level_per_eV_per_atom": 0.7, "mean_states_per_eV_per_atom_in_ranges_from_the_fermi_level": {"−1.5 to 0 eV": 0.95, "−0.3 to 0 eV": 0.73, "0 to 0.3 eV": 0.85, "0 to 1.5 eV": 1.24}, "shares_at_the_fermi_level_percent": {"La 5d": 47, "Sr 4d": 17, "Co 3d": 12, "La 4f": 4, "the rest": 20}, "states_at_the_fermi_level_per_eV_per_atom_of_its_element": {"Sr 4d": 0.58, "La 5d": 0.82, "La 4f": 0.066, "Co 3d": 0.43}}, "ground_state": {"method": "r²SCAN", "program": "our DFT code", "energy_above_hull_meV_per_atom": 109, "magnetic_order": "none"}, "notes_on_the_results": {"notes": ["Within 1.5 eV of the Fermi level the density of states, per eV and atom and averaged over about 0.1 eV, is highest (1.69) at +1.45 eV. Within 1.5 eV of the Fermi level it is lowest (0.58) at −0.55 eV."]}, "run_times": {"this_property": ["Our DFT code, r²SCAN single point with density of states, 2 runs (5 atoms, 7×7×7 k-mesh, 12×12×12 k-mesh for the density of states): 31 to 35 s each on 4 vCPUs (AMD EPYC).", "Of these, the runs added for the analysis of the shells (methods run: r²SCAN) used 2.3 vCPU-minutes.", "Of these, the runs added for the analysis of the Fermi level (methods run: r²SCAN) used 2.1 vCPU-minutes.", "A calculation may also rest on runs that weren't added for it."]}}